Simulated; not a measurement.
{"formula": "Y10RhAl3", "space_group": "P6_3/mmc", "property": "shifts of the vibrations at Γ with pressure", "method": {"name": "harmonic modes at Γ, from force constants by perturbation theory in r²SCAN, in cells with 2% less and more volume, with the shape and atoms relaxed", "program": "The DFT code, with our own scripts for the modes and their slopes", "known_error": "In our only test on a metal, Sb, the slope was nearly twice the measured one, while in 14 insulators without moments, half of 62 measured slopes, all under 10 cm⁻¹ per GPa, were met within 0.4."}, "notes": ["A Grüneisen parameter is −d ln ν/d ln V, and a slope is that times the frequency over the bulk modulus, both at zero pressure and 0 K.", "In our tests, two codes' Grüneisen parameters differed by up to 0.15 for lines above 170 cm⁻¹, and mostly by up to 0.4 for those from 90 to 150, and none under 90 was compared. For a line near 90 cm⁻¹ that pressure softens fast, they were −5.9 and −4.4.", "In our tests on 20 non-magnetic metals in r²SCAN, 1.5 times the k-points along each axis changed the highest line's Grüneisen parameter by 3% or less in 18, and by 10 and 14% in the other two.", "The k-points can move a metal's low modes far: in our tests a denser mesh raised one by half in one metal, and made a large imaginary one real in another."], "caution": "Some of these results are doubtful; see the notes after them.", "structure": {"cell": {"a": 9.647, "c": 9.589}, "sites": [["Y", "2a", 0, 0, 0], ["Y", "6h", 0.542, 0.084, 0.25], ["Y", "12k", 0.2072, 0.4144, 0.0599], ["Rh", "2c", "1/3", "2/3", 0.25], ["Al", "6h", 0.8867, 0.7734, 0.25]], "relaxed_in": "r²SCAN", "starting_structure": "a calculated one from the Materials Cloud three-dimensional crystals database, as copied in the data set Massive Atomic Diversity"}, "values": {"highest_mode_slope_cm-1_per_GPa": 9.2, "highest_mode_gruneisen_parameter": 2.05, "least_gruneisen_parameter_of_modes_from_50_cm-1": 0.1, "modes": [{"frequency_cm-1": 50, "symmetry": "E2u", "allowed_in": "neither Raman nor infrared", "gruneisen_parameter": 0.5, "slope_cm-1_per_GPa": 0.5, "kinetic_energy_and_motion": "Y 96%"}, {"frequency_cm-1": 56, "symmetry": "E1u", "allowed_in": "infrared", "gruneisen_parameter": 0.9, "slope_cm-1_per_GPa": 1.0, "kinetic_energy_and_motion": "Y 73%, Rh 27%"}, {"frequency_cm-1": 68, "symmetry": "E2g", "allowed_in": "Raman", "gruneisen_parameter": 1.6, "slope_cm-1_per_GPa": 2.0, "kinetic_energy_and_motion": "Rh 64%, Y 32%"}, {"frequency_cm-1": 77, "symmetry": "E1g", "allowed_in": "Raman", "gruneisen_parameter": 0.8, "slope_cm-1_per_GPa": 1.1, "kinetic_energy_and_motion": "Y 100%"}, {"frequency_cm-1": 77, "symmetry": "B2u", "allowed_in": "neither Raman nor infrared", "gruneisen_parameter": 4.1, "slope_cm-1_per_GPa": 5.7, "kinetic_energy_and_motion": "Y 69%, Al 31%"}, {"frequency_cm-1": 78, "symmetry": "B1g", "allowed_in": "neither Raman nor infrared", "gruneisen_parameter": 0.8, "slope_cm-1_per_GPa": 1.1, "kinetic_energy_and_motion": "Y 92%"}, {"frequency_cm-1": 80, "symmetry": "A2g", "allowed_in": "neither Raman nor infrared", "gruneisen_parameter": 0.4, "slope_cm-1_per_GPa": 0.6, "kinetic_energy_and_motion": "Y 100%"}, {"frequency_cm-1": 81, "symmetry": "B2g", "allowed_in": "neither Raman nor infrared", "gruneisen_parameter": 0.1, "slope_cm-1_per_GPa": 0.1, "kinetic_energy_and_motion": "Y 100%"}, {"frequency_cm-1": 82, "symmetry": "B1u", "allowed_in": "neither Raman nor infrared", "gruneisen_parameter": 0.9, "slope_cm-1_per_GPa": 1.3, "kinetic_energy_and_motion": "Y 94%"}, {"frequency_cm-1": 84, "symmetry": "A2u", "allowed_in": "infrared", "gruneisen_parameter": 1.8, "slope_cm-1_per_GPa": 2.8, "kinetic_energy_and_motion": "Y 72%, Al 28%"}, {"frequency_cm-1": 84, "symmetry": "E2g", "allowed_in": "Raman", "gruneisen_parameter": 0.9, "slope_cm-1_per_GPa": 1.5, "kinetic_energy_and_motion": "Y 95%"}, {"frequency_cm-1": 85, "symmetry": "E1g", "allowed_in": "Raman", "gruneisen_parameter": 1.2, "slope_cm-1_per_GPa": 1.8, "kinetic_energy_and_motion": "Y 100%"}, {"frequency_cm-1": 90, "symmetry": "E2g", "allowed_in": "Raman", "gruneisen_parameter": 0.5, "slope_cm-1_per_GPa": 0.9, "kinetic_energy_and_motion": "Y 96%"}, {"frequency_cm-1": 91, "symmetry": "E2u", "allowed_in": "neither Raman nor infrared", "gruneisen_parameter": 0.8, "slope_cm-1_per_GPa": 1.3, "kinetic_energy_and_motion": "Y 97%"}, {"frequency_cm-1": 97, "symmetry": "E1u", "allowed_in": "infrared", "gruneisen_parameter": 1.3, "slope_cm-1_per_GPa": 2.4, "kinetic_energy_and_motion": "Y 48%, Rh 41%"}, {"frequency_cm-1": 107, "symmetry": "A2g", "allowed_in": "neither Raman nor infrared", "gruneisen_parameter": 0.5, "slope_cm-1_per_GPa": 1.0, "kinetic_energy_and_motion": "Y 91%"}, {"frequency_cm-1": 113, "symmetry": "B1g", "allowed_in": "neither Raman nor infrared", "gruneisen_parameter": 1.0, "slope_cm-1_per_GPa": 2.0, "kinetic_energy_and_motion": "Y 83%, Rh 17%"}, {"frequency_cm-1": 114, "symmetry": "E2u", "allowed_in": "neither Raman nor infrared", "gruneisen_parameter": 0.6, "slope_cm-1_per_GPa": 1.3, "kinetic_energy_and_motion": "Y 95%"}, {"frequency_cm-1": 115, "symmetry": "E1u", "allowed_in": "infrared", "gruneisen_parameter": 0.8, "slope_cm-1_per_GPa": 1.7, "kinetic_energy_and_motion": "Y 87%"}, {"frequency_cm-1": 117, "symmetry": "A1g", "allowed_in": "Raman", "gruneisen_parameter": 0.7, "slope_cm-1_per_GPa": 1.4, "kinetic_energy_and_motion": "Y 100%"}, {"frequency_cm-1": 120, "symmetry": "E1g", "allowed_in": "Raman", "gruneisen_parameter": 1.1, "slope_cm-1_per_GPa": 2.5, "kinetic_energy_and_motion": "Y 100%"}, {"frequency_cm-1": 121, "symmetry": "A2u", "allowed_in": "infrared", "gruneisen_parameter": 0.8, "slope_cm-1_per_GPa": 1.8, "kinetic_energy_and_motion": "Y 70%, Rh 29%"}, {"frequency_cm-1": 126, "symmetry": "B2u", "allowed_in": "neither Raman nor infrared", "gruneisen_parameter": 1.1, "slope_cm-1_per_GPa": 2.5, "kinetic_energy_and_motion": "Y 99%"}, {"frequency_cm-1": 127, "symmetry": "E1u", "allowed_in": "infrared", "gruneisen_parameter": 0.6, "slope_cm-1_per_GPa": 1.4, "kinetic_energy_and_motion": "Y 86%"}, {"frequency_cm-1": 129, "symmetry": "E2u", "allowed_in": "neither Raman nor infrared", "gruneisen_parameter": 1.0, "slope_cm-1_per_GPa": 2.4, "kinetic_energy_and_motion": "Y 99%"}, {"frequency_cm-1": 130, "symmetry": "B1g", "allowed_in": "neither Raman nor infrared", "gruneisen_parameter": 1.2, "slope_cm-1_per_GPa": 2.9, "kinetic_energy_and_motion": "Y 80%, Rh 20%"}, {"frequency_cm-1": 133, "symmetry": "E2g", "allowed_in": "Raman", "gruneisen_parameter": 1.3, "slope_cm-1_per_GPa": 3.2, "kinetic_energy_and_motion": "Y 67%, Rh 23%"}, {"frequency_cm-1": 135, "symmetry": "A1u", "allowed_in": "neither Raman nor infrared", "gruneisen_parameter": 1.2, "slope_cm-1_per_GPa": 3.0, "kinetic_energy_and_motion": "Y 100%"}, {"frequency_cm-1": 135, "symmetry": "E2g", "allowed_in": "Raman", "gruneisen_parameter": 1.5, "slope_cm-1_per_GPa": 3.8, "kinetic_energy_and_motion": "Y 80%"}, {"frequency_cm-1": 142, "symmetry": "B2u", "allowed_in": "neither Raman nor infrared", "gruneisen_parameter": 1.2, "slope_cm-1_per_GPa": 3.0, "kinetic_energy_and_motion": "Y 100%"}, {"frequency_cm-1": 144, "symmetry": "E1u", "allowed_in": "infrared", "gruneisen_parameter": 0.8, "slope_cm-1_per_GPa": 2.0, "kinetic_energy_and_motion": "Y 84%"}, {"frequency_cm-1": 145, "symmetry": "A1g", "allowed_in": "Raman", "gruneisen_parameter": 1.4, "slope_cm-1_per_GPa": 3.8, "kinetic_energy_and_motion": "Y 100%"}, {"frequency_cm-1": 147, "symmetry": "A2u", "allowed_in": "infrared", "gruneisen_parameter": 1.1, "slope_cm-1_per_GPa": 3.1, "kinetic_energy_and_motion": "Y 98%"}, {"frequency_cm-1": 151, "symmetry": "E2g", "allowed_in": "Raman", "gruneisen_parameter": 1.1, "slope_cm-1_per_GPa": 3.1, "kinetic_energy_and_motion": "Y 61%, Al 39%"}, {"frequency_cm-1": 152, "symmetry": "B1u", "allowed_in": "neither Raman nor infrared", "gruneisen_parameter": 1.1, "slope_cm-1_per_GPa": 3.2, "kinetic_energy_and_motion": "Y 94%"}, {"frequency_cm-1": 153, "symmetry": "E1u", "allowed_in": "infrared", "gruneisen_parameter": 1.9, "slope_cm-1_per_GPa": 5.4, "kinetic_energy_and_motion": "Al 54%, Y 42%"}, {"frequency_cm-1": 155, "symmetry": "E2u", "allowed_in": "neither Raman nor infrared", "gruneisen_parameter": 1.1, "slope_cm-1_per_GPa": 3.1, "kinetic_energy_and_motion": "Y 97%"}, {"frequency_cm-1": 156, "symmetry": "E1g", "allowed_in": "Raman", "gruneisen_parameter": 1.2, "slope_cm-1_per_GPa": 3.5, "kinetic_energy_and_motion": "Y 100%"}, {"frequency_cm-1": 160, "symmetry": "E2g", "allowed_in": "Raman", "gruneisen_parameter": 1.6, "slope_cm-1_per_GPa": 4.6, "kinetic_energy_and_motion": "Y 64%, Al 31%"}, {"frequency_cm-1": 167, "symmetry": "B1u", "allowed_in": "neither Raman nor infrared", "gruneisen_parameter": 1.6, "slope_cm-1_per_GPa": 5.0, "kinetic_energy_and_motion": "Al 88%"}, {"frequency_cm-1": 167, "symmetry": "A2g", "allowed_in": "neither Raman nor infrared", "gruneisen_parameter": 1.6, "slope_cm-1_per_GPa": 5.1, "kinetic_energy_and_motion": "Al 91%"}, {"frequency_cm-1": 168, "symmetry": "E1u", "allowed_in": "infrared", "gruneisen_parameter": 1.5, "slope_cm-1_per_GPa": 4.5, "kinetic_energy_and_motion": "Y 83%, Al 17%"}, {"frequency_cm-1": 172, "symmetry": "B2u", "allowed_in": "neither Raman nor infrared", "gruneisen_parameter": 0.95, "slope_cm-1_per_GPa": 3.0, "kinetic_energy_and_motion": "Y 100%"}, {"frequency_cm-1": 175, "symmetry": "B1g", "allowed_in": "neither Raman nor infrared", "gruneisen_parameter": 1.26, "slope_cm-1_per_GPa": 4.1, "kinetic_energy_and_motion": "Rh 54%, Y 44%"}, {"frequency_cm-1": 179, "symmetry": "A2u", "allowed_in": "infrared", "gruneisen_parameter": 1.08, "slope_cm-1_per_GPa": 3.5, "kinetic_energy_and_motion": "Rh 59%, Y 41%"}, {"frequency_cm-1": 184, "symmetry": "A1g", "allowed_in": "Raman", "gruneisen_parameter": 1.21, "slope_cm-1_per_GPa": 4.1, "kinetic_energy_and_motion": "Y 100%"}, {"frequency_cm-1": 202, "symmetry": "A1g", "allowed_in": "Raman", "gruneisen_parameter": 2.25, "slope_cm-1_per_GPa": 8.4, "kinetic_energy_and_motion": "Al 100%"}, {"frequency_cm-1": 210, "symmetry": "E2g", "allowed_in": "Raman", "gruneisen_parameter": 1.68, "slope_cm-1_per_GPa": 6.5, "kinetic_energy_and_motion": "Al 96%"}, {"frequency_cm-1": 216, "symmetry": "B1g", "allowed_in": "neither Raman nor infrared", "gruneisen_parameter": 1.69, "slope_cm-1_per_GPa": 6.7, "kinetic_energy_and_motion": "Al 98%"}, {"frequency_cm-1": 217, "symmetry": "E1g", "allowed_in": "Raman", "gruneisen_parameter": 1.89, "slope_cm-1_per_GPa": 7.5, "kinetic_energy_and_motion": "Al 100%"}, {"frequency_cm-1": 222, "symmetry": "E1u", "allowed_in": "infrared", "gruneisen_parameter": 1.59, "slope_cm-1_per_GPa": 6.5, "kinetic_energy_and_motion": "Al 85%, Y 15%"}, {"frequency_cm-1": 233, "symmetry": "E2u", "allowed_in": "neither Raman nor infrared", "gruneisen_parameter": 1.88, "slope_cm-1_per_GPa": 8.1, "kinetic_energy_and_motion": "Al 85%"}, {"frequency_cm-1": 243, "symmetry": "A2u", "allowed_in": "infrared", "gruneisen_parameter": 2.0, "slope_cm-1_per_GPa": 8.9, "kinetic_energy_and_motion": "Al 63%, Y 37%"}, {"frequency_cm-1": 244, "symmetry": "B2u", "allowed_in": "neither Raman nor infrared", "gruneisen_parameter": 2.05, "slope_cm-1_per_GPa": 9.2, "kinetic_energy_and_motion": "Al 68%, Y 32%"}], "bulk_modulus_GPa": 54, "percent_change_of_axes_for_1_percent_of_volume": {"a": 0.39, "c": 0.23}}, "ground_state": {"method": "r²SCAN", "program": "dft", "energy_above_hull_meV_per_atom": 2, "magnetic_order": "none"}, "notes_on_the_results": {"notes": ["If it's really a metal, free electrons largely hide the infrared lines.", "A separate calculation of its harmonic spectrum, by frozen waves, found no imaginary mode at its own wavevectors."]}, "run_times": {"this_property": ["r²SCAN relaxation in a fixed cell, 5 runs (28 atoms, 150 k-points): from 26 s (1 step) to 57 s (4 steps) on 16 vCPUs (AMD EPYC), summing to 3.3 min.", "r²SCAN DFPT Γ-point phonons with their ground state, 3 runs (28 atoms, 150 k-points): 86 to 88 min each on 16 vCPUs (AMD EPYC), summing to 4.3 h.", "Together these used 70 vCPU-hours."]}}